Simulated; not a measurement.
{"material": "amorphous SiO₂/largely crystalline HfO₂ with an oxide layer of 75% Lu and 25% P", "family": "dipole layers between amorphous silica and largely crystalline hafnia", "design": {"dopant": "Lu", "codopant": "P", "share": 25}, "added_cations_1e14_per_cm2": {"Lu": 5.44, "P": 1.81}, "method": "Learned potentials made this structure. NEP89 quenched the two films, and PET-MAD relaxed them, and then, with every mass set to 25 u, melted the middle of the stack at 5000 K, held it at 3200 K for 4.5 ps, cooled it to 1400 K in 9 ps and then to 100 K, and relaxed it. r²SCAN at 500 eV (PAW, Γ point, dipole correction) then relaxed it for up to 12 steps, towards 0.12 eV/Å. Atoms tagged 0 stayed where the potentials put them, and those tagged 2 moved as one body. The undoped stacks' and crystalline oxides' values were calculated beforehand in the DFT code, with the same PAW files. A threshold shift is the vacuum step of a blank, which is the same stack with a layer of HfO₂, less this stack's. In trials with P alone, no chain of bonds joined the silica to the hafnia in 3 of 16 cells. The shift of such a cell is that of two separate faces with the oxide between them, and not of a bonded gate stack.", "check_against_measurements": "This method missed its check: for six elements, differences between mean shifts were 0.32 V off, where 0.25 was allowed and predicting no change gives 0.44. That supports a large change's direction, and not its size. The other quantities are unchecked. No measured shift was compared for Lu. No measured shift was compared for P.", "limits": "There is no silicon channel, gate metal or fixed charge, and the layer was put at the interface by hand. The potentials have no explicit long-range electrostatics. PET-MAD's energies favour large dipoles more than r²SCAN's do, so it probably exaggerates differences between layers. The slab's free faces can set its gap. The melt's height is fixed by an assumed volume for each oxide, which the added thickness mostly repeats.", "note": "This is one small glass. Its step scatters from glass to glass by 0.6 to 1.2 V, depending on the layer, so only the mean of many is a prediction. A state's shares are as the DFT code divides it among the atoms, and another division would give other shares.", "zero_of_the_shifts": "The blank only adds HfO₂ to HfO₂, which should shift nothing, yet its vacuum step lies 0.26 ± 0.05 V from that of the stack with no layer, for an unknown cause. So the zero of these shifts is unsure by about that much, and those from the blank were mostly more negative than the measured ones.", "threshold_shift_of_all_cells_V": {"mean": -0.301, "standard_error": 0.088, "cells": 125, "mean_from_the_stack_with_no_layer": -0.046}, "r2SCAN": {"vacuum_step_hafnia_less_silica_eV": -1.578, "slab_gap_eV": 4.26, "highest_filled_state_shares": {"O": 0.82, "Si": 0.01, "Hf": 0.01, "Lu": 0.15, "P": 0.0}, "lowest_empty_state_shares": {"O": 0.4, "Si": 0.0, "Hf": 0.6, "Lu": 0.0, "P": 0.0}, "threshold_shift_V": 0.58, "largest_force_left_eV_per_angstrom": 0.194, "dopants": {"Lu": {"effective_coordination_number": 5.21, "oxygen_bond_angstrom": 2.209, "share_of_its_oxygens_on_Si": 0.36, "share_of_its_oxygens_on_Hf": 0.52}, "P": {"effective_coordination_number": 3.97, "oxygen_bond_angstrom": 1.541, "share_of_its_oxygens_on_Si": 0.25, "share_of_its_oxygens_on_Hf": 0.12}}, "Si_O_Si_bridges": 42, "oxygens_on_one_Si": 12, "O_O_bonds": 0}, "structure_from_the_learned_potentials": {"cell_angstrom": [10.5, 10.5, 30.0], "elements": "O O Si Si Si Si O Si O O O Si O O O O O O O O Si Si Si Si O O O O O O O Si O O O O O O Si O Si O O O Si Si Si Si O O Si Si Si O O O Si O O O O O O Si Si Si O O O O O O Hf O O O Hf O Hf O O Hf Hf O Hf O O O O Hf O Hf Hf O O O O O O O O O O O O O O O O Hf O O Hf Hf O Hf O O O O Hf Hf Hf O Hf Hf Hf Hf O O O O O O Hf O O O O Hf Hf O O Hf O O Lu Lu O O O O O Lu Lu O O O O O Lu P O Lu P O", "tags": "0100001111100111010100100100001000100110110110111110111110110001001100001121112222212221222111221122212121111112122221121212122112112221121121211111111111111111111111", "positions_angstrom": [[1.488, 1.186, 7.295], [2.002, 0.5, 11.48], [5.208, 3.607, 6.639], [2.001, 6.512, 8.86], [0.108, 1.765, 7.989], [2.524, 10.424, 7.069], [3.965, 1.579, 10.279], [8.529, 1.292, 12.149], [1.511, 7.085, 16.585], [9.596, 9.52, 17.1], [5.043, 1.756, 15.03], [10.142, 4.735, 8.289], [2.964, 9.984, 8.588], [0.326, 6.76, 12.265], [4.436, 9.589, 10.638], [7.792, 0.969, 13.506], [0.076, 7.246, 5.495], [9.241, 8.05, 20.588], [6.92, 10.474, 6.508], [5.699, 9.223, 13.078], [5.449, 0.636, 6.841], [6.545, 5.991, 6.781], [1.571, 6.562, 13.277], [3.738, 6.014, 6.504], [5.057, 3.62, 8.255], [6.71, 4.052, 10.329], [7.717, 6.801, 6.025], [5.443, 2.107, 6.162], [2.614, 6.814, 5.671], [1.752, 9.341, 6.137], [2.537, 7.021, 10.287], [5.653, 4.68, 9.319], [9.348, 0.839, 7.48], [1.266, 7.563, 7.864], [6.72, 8.433, 10.765], [9.539, 5.99, 7.469], [3.376, 6.123, 8.089], [4.739, 7.24, 11.893], [8.244, 4.2, 10.795], [9.103, 8.836, 6.61], [5.372, 8.726, 11.582], [0.147, 1.491, 9.59], [10.342, 3.314, 7.509], [10.157, 1.148, 12.25], [3.753, 2.568, 14.513], [9.23, 7.217, 6.425], [2.962, 1.851, 11.521], [7.58, 1.524, 17.545], [4.451, 5.165, 10.342], [9.164, 4.278, 9.476], [0.722, 1.478, 11.104], [4.172, 0.146, 9.466], [3.619, 6.228, 11.234], [9.218, 8.159, 10.769], [8.531, 5.59, 11.567], [8.439, 7.502, 13.257], [9.254, 7.014, 11.976], [7.96, 9.428, 8.705], [1.671, 2.838, 11.223], [8.107, 0.197, 10.988], [6.523, 4.466, 6.213], [3.907, 4.44, 6.076], [3.986, 0.092, 6.322], [8.061, 9.224, 10.31], [1.427, 7.761, 6.247], [8.323, 10.082, 7.278], [3.61, 2.309, 12.922], [2.729, 5.686, 12.473], [5.176, 6.732, 6.314], [1.083, 5.178, 8.9], [6.45, 5.825, 8.431], [5.37, 0.556, 8.461], [7.492, 1.8, 20.479], [2.258, 2.877, 20.447], [7.534, 4.208, 22.682], [0.503, 0.456, 18.874], [4.028, 6.923, 20.343], [9.188, 5.538, 20.844], [7.535, 7.989, 24.061], [0.54, 6.742, 22.48], [4.035, 4.214, 22.692], [5.785, 5.324, 22.966], [4.033, 7.992, 24.067], [7.744, 0.479, 18.882], [5.785, 0.08, 22.974], [0.535, 4.213, 22.692], [9.284, 1.443, 24.454], [5.784, 2.915, 20.46], [2.284, 1.448, 24.461], [4.034, 2.744, 24.085], [5.785, 1.445, 24.452], [0.623, 6.98, 20.413], [7.531, 6.889, 20.344], [0.296, 3.025, 18.669], [2.285, 9.14, 24.498], [2.284, 3.892, 24.505], [4.525, 6.535, 15.507], [2.324, 0.365, 20.753], [9.281, 3.888, 24.503], [0.537, 9.467, 22.682], [4.027, 1.494, 22.498], [8.853, 1.608, 16.615], [2.283, 6.697, 24.445], [4.514, 9.743, 15.728], [7.533, 1.49, 22.496], [7.445, 2.916, 18.457], [5.585, 4.573, 16.78], [5.798, 5.575, 20.736], [4.07, 2.999, 18.548], [5.807, 9.521, 19.17], [4.106, 8.434, 18.749], [4.023, 6.743, 22.481], [9.397, 9.541, 19.22], [0.536, 7.99, 24.066], [5.787, 9.136, 24.493], [2.285, 0.086, 22.979], [7.535, 9.463, 22.675], [2.391, 8.129, 20.619], [7.566, 5.543, 18.765], [4.033, 9.467, 22.682], [2.327, 9.57, 19.141], [0.534, 2.743, 24.086], [3.988, 1.839, 20.302], [9.286, 6.693, 24.433], [0.508, 1.837, 20.364], [9.285, 5.324, 22.965], [2.284, 5.33, 22.97], [5.638, 4.373, 18.866], [5.848, 0.323, 20.765], [5.788, 3.89, 24.504], [9.17, 2.935, 20.584], [5.84, 8.117, 20.569], [5.783, 6.696, 24.432], [0.536, 1.495, 22.499], [7.534, 2.741, 24.082], [0.354, 5.644, 18.96], [9.307, 0.365, 20.855], [9.283, 9.133, 24.491], [9.772, 6.012, 16.346], [9.302, 4.388, 19.13], [9.286, 0.08, 22.975], [2.291, 5.63, 20.794], [7.533, 6.736, 22.478], [4.014, 0.831, 16.686], [4.147, 0.415, 18.792], [6.275, 5.205, 14.449], [8.545, 7.768, 16.694], [2.192, 4.364, 18.765], [6.229, 0.814, 17.001], [7.564, 8.369, 18.642], [2.267, 10.136, 17.056], [3.989, 4.166, 14.845], [0.995, 5.653, 14.535], [3.098, 8.152, 15.71], [0.309, 0.788, 16.784], [2.624, 1.916, 15.53], [8.439, 2.852, 11.65], [0.616, 8.447, 18.976], [4.053, 5.634, 18.804], [7.09, 8.488, 15.467], [6.417, 10.496, 14.719], [5.117, 5.106, 15.429], [2.227, 7.894, 13.868], [6.506, 7.268, 13.878], [0.792, 5.819, 16.096], [1.412, 4.583, 16.716]]}, "structure_after_r2SCAN": {"cell_angstrom": [10.5, 10.5, 30.0], "elements": "O O Si Si Si Si O Si O O O Si O O O O O O O O Si Si Si Si O O O O O O O Si O O O O O O Si O Si O O O Si Si Si Si O O Si Si Si O O O Si O O O O O O Si Si Si O O O O O O Hf O O O Hf O Hf O O Hf Hf O Hf O O O O Hf O Hf Hf O O O O O O O O O O O O O O O O Hf O O Hf Hf O Hf O O O O Hf Hf Hf O Hf Hf Hf Hf O O O O O O Hf O O O O Hf Hf O O Hf O O Lu Lu O O O O O Lu Lu O O O O O Lu P O Lu P O", "tags": "0100001111100111010100100100001000100110110110111110111110110001001100001121112222212221222111221122212121111112122221121212122112112221121121211111111111111111111111", "positions_angstrom": [[1.488, 1.186, 7.295], [1.953, 0.435, 11.437], [5.208, 3.607, 6.639], [2.001, 6.512, 8.86], [0.108, 1.765, 7.989], [2.524, 10.424, 7.069], [3.914, 1.576, 10.248], [8.463, 1.312, 12.065], [1.855, 6.454, 16.456], [9.872, 9.215, 16.728], [5.073, 1.608, 14.956], [10.142, 4.735, 8.289], [2.964, 9.984, 8.588], [0.368, 6.696, 12.186], [4.436, 9.6, 10.648], [7.68, 1.033, 13.394], [0.076, 7.246, 5.495], [9.442, 7.546, 20.22], [6.92, 10.474, 6.508], [5.871, 9.09, 12.934], [5.449, 0.636, 6.841], [6.545, 5.991, 6.781], [1.599, 6.398, 13.203], [3.738, 6.014, 6.504], [5.057, 3.62, 8.255], [6.709, 4.085, 10.349], [7.717, 6.801, 6.025], [5.443, 2.107, 6.162], [2.614, 6.814, 5.671], [1.752, 9.341, 6.137], [2.542, 7.034, 10.279], [5.653, 4.68, 9.319], [9.348, 0.839, 7.48], [1.266, 7.563, 7.864], [6.677, 8.334, 10.58], [9.539, 5.99, 7.469], [3.376, 6.123, 8.089], [4.725, 7.195, 11.842], [8.238, 4.254, 10.809], [9.103, 8.836, 6.61], [5.391, 8.65, 11.475], [0.118, 1.487, 9.58], [10.342, 3.314, 7.509], [10.073, 1.035, 12.185], [3.757, 2.394, 14.472], [9.23, 7.217, 6.425], [2.909, 1.788, 11.495], [7.771, 1.093, 17.218], [4.429, 5.129, 10.301], [9.168, 4.362, 9.505], [0.671, 1.417, 11.093], [4.172, 0.146, 9.466], [3.612, 6.187, 11.18], [9.142, 8.238, 10.991], [8.45, 5.658, 11.618], [8.656, 7.329, 13.55], [9.291, 6.997, 12.083], [7.96, 9.428, 8.705], [1.607, 2.778, 11.273], [7.97, 0.217, 10.926], [6.523, 4.466, 6.213], [3.907, 4.44, 6.076], [3.986, 0.092, 6.322], [8.014, 9.22, 10.305], [1.427, 7.761, 6.247], [8.323, 10.082, 7.278], [3.599, 2.161, 12.887], [2.754, 5.564, 12.386], [5.176, 6.732, 6.314], [1.083, 5.178, 8.9], [6.45, 5.825, 8.431], [5.37, 0.556, 8.461], [7.693, 1.283, 20.118], [2.437, 2.369, 20.002], [7.735, 3.707, 22.311], [0.726, -0.08, 18.623], [4.209, 6.411, 19.96], [9.386, 5.046, 20.475], [7.736, 7.488, 23.69], [0.74, 6.241, 22.109], [4.235, 3.713, 22.321], [5.986, 4.824, 22.594], [4.234, 7.491, 23.696], [8.032, 0.035, 18.492], [5.986, -0.42, 22.603], [0.735, 3.712, 22.32], [9.485, 0.942, 24.083], [5.962, 2.41, 20.093], [2.484, 0.947, 24.09], [4.235, 2.243, 23.714], [5.986, 0.944, 24.08], [0.807, 6.458, 20.044], [7.741, 6.421, 19.957], [0.412, 2.386, 18.2], [2.486, 8.639, 24.127], [2.485, 3.392, 24.133], [4.781, 6.332, 15.307], [2.519, -0.122, 20.457], [9.482, 3.387, 24.132], [0.738, 8.966, 22.31], [4.228, 0.994, 22.127], [8.963, 1.195, 16.197], [2.484, 6.197, 24.074], [4.583, 9.535, 15.463], [7.734, 0.989, 22.125], [7.652, 2.465, 18.137], [5.846, 4.285, 16.463], [5.972, 5.081, 20.376], [4.283, 2.416, 18.092], [6.002, 8.993, 18.735], [4.255, 7.912, 18.295], [4.223, 6.242, 22.11], [9.595, 9.026, 18.811], [0.737, 7.489, 23.695], [5.987, 8.635, 24.122], [2.485, -0.415, 22.608], [7.735, 8.962, 22.304], [2.588, 7.624, 20.275], [7.738, 5.005, 18.476], [4.234, 8.966, 22.31], [2.483, 9.094, 18.854], [0.735, 2.242, 23.715], [4.185, 1.339, 19.965], [9.486, 6.192, 24.062], [0.677, 1.326, 20.028], [9.485, 4.823, 22.594], [2.485, 4.829, 22.599], [5.871, 3.894, 18.532], [6.108, -0.201, 20.368], [5.988, 3.389, 24.133], [9.382, 2.444, 20.231], [6.011, 7.61, 20.137], [5.984, 6.195, 24.061], [0.737, 0.994, 22.128], [7.735, 2.24, 23.711], [0.583, 5.039, 18.663], [9.48, -0.143, 20.5], [9.484, 8.632, 24.12], [9.946, 5.698, 16.222], [9.469, 3.876, 18.762], [9.487, -0.421, 22.603], [2.504, 5.122, 20.433], [7.734, 6.236, 22.106], [4.11, 0.58, 16.548], [4.306, -0.126, 18.546], [6.3, 4.931, 14.069], [8.886, 7.608, 15.916], [2.402, 3.848, 18.358], [6.346, 0.449, 16.798], [7.795, 7.912, 18.25], [2.408, 9.786, 16.822], [4.004, 4.001, 14.768], [1.005, 5.358, 14.324], [3.237, 7.905, 15.702], [0.529, 0.694, 16.599], [2.643, 1.684, 15.469], [8.496, 2.885, 11.607], [0.813, 7.914, 18.61], [4.231, 5.079, 18.455], [7.039, 8.329, 15.346], [6.467, 10.344, 14.596], [5.266, 4.852, 15.177], [2.222, 7.69, 13.9], [6.462, 7.104, 13.768], [0.925, 5.37, 15.901], [1.404, 4.009, 16.36]]}, "run_times": ["melt and quench of 2 cells with the learned potential PET-MAD, 64 runs (166 atoms): 4,031 to 7,036 s each on 4 vCPUs (AMD EPYC).", "r²SCAN relaxation, 126 runs (166 atoms): 109 to 1,159 s each on 16 vCPUs (AMD EPYC, Intel Xeon).", "HSE06 single point, 4 runs (166 atoms): 487 to 1,197 s each on 16 vCPUs (AMD EPYC, Intel Xeon)."]}